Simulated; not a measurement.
{"formula": "C26H24CoF2N8O10", "space_group": "P-1", "property": "electric field gradients and quadrupole couplings", "method": {"name": "r²SCAN+rVV10", "program": "dft", "known_error": "In our tests on 74 crystals, none a known magnet or with a U, 83 quadrupole couplings lay typically 10% from the measured ones, but small ones can be far off, and in four salts with nearly degenerate d orbitals Fe's Mössbauer splittings were mostly 1.6 to 3 times too large."}, "notes": ["The gradients are for atoms at rest. Vzz is the tensor's principal value of largest size. A coupling is the size of eQVzz/h, for the isotope's tabulated quadrupole moment Q (Stone, IAEA, INDC(NDS)-0833, 2021). A site's number counts its element's sites in the structure's order.", "The gradients are those of the magnetic state, whose order, uneven filling of the orbitals or slight distortion can give a site a gradient or an asymmetry that the structure's symmetry forbids. Where it makes a site's atoms differ, the largest is given. An NQR line leaves out the hyperfine field of that order, which would split it.", "Our tests had no ²H, and no ¹⁴N in a molecule. Where water or a CH₃, NH₃ or NH₄ group turns, a measured coupling is an average, and can be far smaller.", "The remaining notes are on the crystal's structure and ground state.", "Without a U, the gap in r²SCAN+rVV10 of a compound with moments on an open d shell can be several times too narrow.", "r²SCAN+rVV10 can choose the wrong magnetic order, or give one to a crystal that really has none."], "caution": "Some of these results are doubtful; see the notes after them.", "structure": {"cell": {"a": 7.234, "b": 8.212, "c": 11.84, "alpha": 88.12, "beta": 87.14, "gamma": 68.9}, "sites": [["Co", "1a", 0, 0, 0], ["C", "2i", 0.0926, 0.0507, 0.2381], ["C", "2i", 0.1717, 0.773, 0.2204], ["C", "2i", 0.1812, 0.2621, 0.5722], ["C", "2i", 0.2153, 0.424, 0.7368], ["C", "2i", 0.2139, 0.6035, 0.1829], ["C", "2i", 0.2134, 0.8017, 0.3316], ["C", "2i", 0.2961, 0.107, 0.6315], ["C", "2i", 0.3001, 0.4676, 0.2582], ["C", "2i", 0.3041, 0.1925, 0.9946], ["C", "2i", 0.2983, 0.6656, 0.4077], ["C", "2i", 0.3419, 0.4981, 0.3684], ["C", "2i", 0.3619, 0.1119, 0.7353], ["C", "2i", 0.403, 0.2648, 0.8985], ["O", "2i", 0.1145, 0.266, 0.4773], ["O", "2i", 0.1438, 0.1745, 0.9758], ["O", "2i", 0.1786, 0.5652, 0.7813], ["O", "2i", 0.2555, 0.7869, 0.9368], ["O", "2i", 0.3961, 0.1591, 0.0847], ["N", "2i", 0.0972, 0.9327, 0.164], ["N", "2i", 0.1514, 0.4122, 0.6306], ["N", "2i", 0.158, 0.9802, 0.3396], ["N", "2i", 0.3235, 0.2671, 0.7873], ["H", "2i", 0.0432, 0.1894, 0.2217], ["H", "2i", 0.063, 0.5278, 0.5943], ["H", "2i", 0.1629, 0.0539, 0.4065], ["H", "2i", 0.1802, 0.5813, 0.098], ["H", "2i", 0.2433, 0.708, 0.8808], ["H", "2i", 0.3337, 0.3349, 0.2313], ["H", "2i", 0.324, 0.6894, 0.4938], ["H", "2i", 0.3837, 0.803, 0.9224], ["H", "2i", 0.3904, 0.3973, 0.9174], ["H", "2i", 0.4068, 0.3875, 0.4242], ["H", "2i", 0.4498, -0.0038, 0.782], ["H", "2i", 0.4405, 0.8162, 0.1058], ["F", "2i", 0.3357, 0.9544, 0.5791]], "relaxed_in": "r²SCAN+rVV10", "starting_structure": "a measured one from the Crystallography Open Database"}, "values": {"sites": {"Co": {"Vzz_1e21_V_per_m2": 11.1, "asymmetry": 0.33, "Vzz_axis": "at 46° to its shortest bond (to O)", "isotope": "59Co", "quadrupole_coupling_size_MHz": 113, "highest_NQR_line_MHz": 23.9}, "C1": {"Vzz_1e21_V_per_m2": -2.97, "asymmetry": 0.59}, "C2": {"Vzz_1e21_V_per_m2": -2.21, "asymmetry": 0.28}, "C3": {"Vzz_1e21_V_per_m2": 2.73, "asymmetry": 0.84}, "C4": {"Vzz_1e21_V_per_m2": 1.91, "asymmetry": 0.87}, "C5": {"Vzz_1e21_V_per_m2": 2.73, "asymmetry": 0.28}, "C6": {"Vzz_1e21_V_per_m2": -2.64, "asymmetry": 0.17}, "C7": {"Vzz_1e21_V_per_m2": 4.66, "asymmetry": 0.24}, "C8": {"Vzz_1e21_V_per_m2": 2.82, "asymmetry": 0.11}, "C9": {"Vzz_1e21_V_per_m2": 3.61, "asymmetry": 0.18}, "C10": {"Vzz_1e21_V_per_m2": 2.13, "asymmetry": 0.37}, "C11": {"Vzz_1e21_V_per_m2": 2.63, "asymmetry": 0.11}, "C12": {"Vzz_1e21_V_per_m2": -3.22, "asymmetry": 0.57}, "C13": {"Vzz_1e21_V_per_m2": 4.02, "asymmetry": 0.17}, "O1": {"Vzz_1e21_V_per_m2": -12.6, "asymmetry": 0.66, "isotope": "17O", "quadrupole_coupling_size_MHz": 7.82, "highest_NQR_line_MHz": 2.19}, "O2": {"Vzz_1e21_V_per_m2": -13.3, "asymmetry": 0.57, "isotope": "17O", "quadrupole_coupling_size_MHz": 8.23, "highest_NQR_line_MHz": 2.34}, "O3": {"Vzz_1e21_V_per_m2": -13.1, "asymmetry": 0.64, "isotope": "17O", "quadrupole_coupling_size_MHz": 8.1, "highest_NQR_line_MHz": 2.27}, "O4": {"Vzz_1e21_V_per_m2": -14.2, "asymmetry": 0.7, "isotope": "17O", "quadrupole_coupling_size_MHz": 8.78, "highest_NQR_line_MHz": 2.44}, "O5": {"Vzz_1e21_V_per_m2": -11.9, "asymmetry": 0.66, "isotope": "17O", "quadrupole_coupling_size_MHz": 7.35, "highest_NQR_line_MHz": 2.06}, "N1": {"Vzz_1e21_V_per_m2": -5.23, "asymmetry": 0.64, "isotope": "14N", "quadrupole_coupling_size_MHz": 2.59, "highest_NQR_line_MHz": 2.35}, "N2": {"Vzz_1e21_V_per_m2": -6.17, "asymmetry": 0.45, "isotope": "14N", "quadrupole_coupling_size_MHz": 3.05, "highest_NQR_line_MHz": 2.63}, "N3": {"Vzz_1e21_V_per_m2": -4.91, "asymmetry": 0.43, "isotope": "14N", "quadrupole_coupling_size_MHz": 2.42, "highest_NQR_line_MHz": 2.08}, "N4": {"Vzz_1e21_V_per_m2": -7.09, "asymmetry": 0.13, "isotope": "14N", "quadrupole_coupling_size_MHz": 3.5, "highest_NQR_line_MHz": 2.74}, "H1": {"Vzz_1e21_V_per_m2": 2.74, "asymmetry": 0.1, "isotope": "2H", "quadrupole_coupling_size_MHz": 0.189, "highest_NQR_line_MHz": 0.147}, "H2": {"Vzz_1e21_V_per_m2": 2.82, "asymmetry": 0.2, "isotope": "2H", "quadrupole_coupling_size_MHz": 0.195, "highest_NQR_line_MHz": 0.156}, "H3": {"Vzz_1e21_V_per_m2": 3.03, "asymmetry": 0.14, "isotope": "2H", "quadrupole_coupling_size_MHz": 0.21, "highest_NQR_line_MHz": 0.164}, "H4": {"Vzz_1e21_V_per_m2": 2.9, "asymmetry": 0.05, "isotope": "2H", "quadrupole_coupling_size_MHz": 0.201, "highest_NQR_line_MHz": 0.153}, "H5": {"Vzz_1e21_V_per_m2": 3.87, "asymmetry": 0.11, "isotope": "2H", "quadrupole_coupling_size_MHz": 0.267, "highest_NQR_line_MHz": 0.208}, "H6": {"Vzz_1e21_V_per_m2": 2.83, "asymmetry": 0.06, "isotope": "2H", "quadrupole_coupling_size_MHz": 0.196, "highest_NQR_line_MHz": 0.15}, "H7": {"Vzz_1e21_V_per_m2": 2.92, "asymmetry": 0.06, "isotope": "2H", "quadrupole_coupling_size_MHz": 0.202, "highest_NQR_line_MHz": 0.155}, "H8": {"Vzz_1e21_V_per_m2": 3.03, "asymmetry": 0.14, "isotope": "2H", "quadrupole_coupling_size_MHz": 0.209, "highest_NQR_line_MHz": 0.164}, "H9": {"Vzz_1e21_V_per_m2": 2.74, "asymmetry": 0.09, "isotope": "2H", "quadrupole_coupling_size_MHz": 0.189, "highest_NQR_line_MHz": 0.146}, "H10": {"Vzz_1e21_V_per_m2": 2.96, "asymmetry": 0.06, "isotope": "2H", "quadrupole_coupling_size_MHz": 0.205, "highest_NQR_line_MHz": 0.156}, "H11": {"Vzz_1e21_V_per_m2": 2.59, "asymmetry": 0.09, "isotope": "2H", "quadrupole_coupling_size_MHz": 0.179, "highest_NQR_line_MHz": 0.138}, "H12": {"Vzz_1e21_V_per_m2": 2.69, "asymmetry": 0.11, "isotope": "2H", "quadrupole_coupling_size_MHz": 0.186, "highest_NQR_line_MHz": 0.144}, "F": {"Vzz_1e21_V_per_m2": 28.7, "asymmetry": 0.07}}}, "ground_state": {"method": "r²SCAN+rVV10", "program": "dft", "energy_above_hull_meV_per_atom": 197, "magnetic_order": "ferromagnetic", "kind_of_order_is_decided_in_this_method": false}, "notes_on_the_results": {"notes": ["By Löwdin's projections, Co's d orbitals hold 7.25 electrons, and dxy + dx²−y² − (dxz + dyz)/2 − dz² is +0.38, with z along the axis of Vzz. These counts move charge from anions to cations, so they compare only between sites with like neighbours, and to about 0.03 electron. A positive imbalance makes Vzz more positive, but uneven p orbitals, which aren't counted, often outweigh it.", "Where the asymmetry is near 1, Vzz's sign and axis say little.", "The remaining notes are on the crystal's structure and ground state.", "Its volume ends 6% smaller than in the measured structure from which it began. The calculation leaves out thermal and zero-point expansion.", "The magnetic order is undecided, since the lowest states are too close to rank with confidence. The spins lie 7.2 Å or more apart and hardly couple, so they would be paramagnetic at all but the lowest temperatures."]}, "run_times": {"this_property": ["r²SCAN+rVV10 single point with electric field gradients (71 atoms, 80 k-points, spin-polarised): 4.1 min on 16 vCPUs (AMD EPYC).", "r²SCAN+rVV10 single point (71 atoms, 80 k-points, spin-polarised): 4.4 min on 16 vCPUs (Intel Xeon).", "Together these used 2.3 vCPU-hours."]}}